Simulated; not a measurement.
{"formula": "SrMg9Al3", "space_group": "C2/m", "property": "electric field gradients and quadrupole couplings", "method": {"name": "r²SCAN", "program": "dft", "known_error": "In our tests on 74 crystals, 83 quadrupole couplings of various elements lay typically 10% from the measured ones, and within 25% four times in five, though small ones can be far off."}, "notes": ["The gradients are for atoms at rest. Vzz is the tensor's principal value of largest size. A coupling is the size of eQVzz/h, for the isotope's tabulated quadrupole moment Q (Stone, IAEA, INDC(NDS)-0833, 2021). A site's number counts its element's sites in the structure's order."], "caution": "Some of these results are doubtful; see the notes after them.", "structure": {"cell": {"a": 5.739, "b": 14.306, "c": 7.709, "beta": 111.85}, "sites": [["Sr", "2a", 0, 0, 0], ["Mg", "2c", 0, 0, 0.5], ["Mg", "8j", 0.1044, 0.3893, 0.2154], ["Mg", "8j", 0.1767, 0.1784, 0.3496], ["Al", "2d", 0, 0.5, 0.5], ["Al", "4e", 0.25, 0.25, 0]], "relaxed_in": "r²SCAN", "starting_structure": "a calculated one from the Alexandria database"}, "values": {"sites": {"Sr": {"Vzz_1e21_V_per_m2": -1.67, "asymmetry": 0.16, "isotope": "87Sr", "quadrupole_coupling_size_MHz": 12.3, "highest_NQR_line_MHz": 2.05}, "Mg1": {"Vzz_1e21_V_per_m2": -0.3, "asymmetry": 0.45, "isotope": "25Mg", "quadrupole_coupling_size_MHz": 1.45, "highest_NQR_line_MHz": 0.421}, "Mg2": {"Vzz_1e21_V_per_m2": 0.65, "asymmetry": 0.54, "isotope": "25Mg", "quadrupole_coupling_size_MHz": 3.11, "highest_NQR_line_MHz": 0.888}, "Mg3": {"Vzz_1e21_V_per_m2": 0.36, "asymmetry": 0.1, "isotope": "25Mg", "quadrupole_coupling_size_MHz": 1.72, "highest_NQR_line_MHz": 0.516}, "Al1": {"Vzz_1e21_V_per_m2": -0.43, "asymmetry": 0.77, "Vzz_axis": "at 45° to its shortest bond (to Mg)", "isotope": "27Al", "quadrupole_coupling_size_MHz": 1.53, "highest_NQR_line_MHz": 0.42}, "Al2": {"Vzz_1e21_V_per_m2": -0.71, "asymmetry": 0.75, "Vzz_axis": "at 71° to its shortest bond (to Al)", "isotope": "27Al", "quadrupole_coupling_size_MHz": 2.53, "highest_NQR_line_MHz": 0.698}}}, "ground_state": {"method": "r²SCAN", "program": "dft", "energy_above_hull_meV_per_atom": 20, "magnetic_order": "none"}, "notes_on_the_results": {"notes": ["By Löwdin's projections, Al1's p orbital along the axis of Vzz holds 1.17 electrons, and the two across it 1.17 each on average; Al2's p orbital along the axis of Vzz holds 1.16 electrons, and the two across it 1.03 each on average. These counts move charge from anions to cations, so they compare only between sites with like neighbours, and to about 0.03 electron. In our tests an imbalance of under 0.2 electron followed the gradient poorly.", "At Sr, Mg1, Mg2 and Mg3, a coarser mesh of k-points may change the gradient by up to a quarter, or by 0.04 × 10²¹ V/m² where it is small."]}, "run_times": {"this_property": ["r²SCAN single point with electric field gradients, 2 runs (13 atoms): 10 s (756 k-points) and 14 s (375 k-points) on 16 vCPUs.", "r²SCAN single point (13 atoms, 375 k-points): 20 s on 16 vCPUs (Intel Xeon).", "Together these used 12 vCPU-minutes."]}}